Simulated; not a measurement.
{"formula": "Sc2FeNiGa4", "space_group": "Amm2", "property": "electric field gradients and quadrupole couplings", "method": {"name": "r²SCAN", "program": "our DFT code", "known_error": "In our tests on 74 crystals, none a known magnet or with a U, 83 quadrupole couplings lay typically 10% from the measured ones, but small ones can be far off, and in four salts with nearly degenerate d orbitals Fe's Mössbauer splittings were mostly 1.6 to 3 times too large."}, "notes": ["The gradients are for atoms at rest. Vzz is the tensor's principal value of largest size. A coupling is the size of eQVzz/h, for the isotope's tabulated quadrupole moment Q (Stone, IAEA, INDC(NDS)-0833, 2021). A site's number counts its element's sites in the structure's order.", "The gradient at Ni is less sure than the known error says. In our repeats of gradients over 0.3 × 10²¹ V/m² that passed our other checks, our DFT code's and VASP's sizes differed by over a quarter at 17 of 48 sites of Ni and 12 of 44 of Ir, against 4% of all others.", "The gradients are those of the magnetic state, whose order, uneven filling of the orbitals or slight distortion can give a site a gradient or an asymmetry that the structure's symmetry forbids. Where it makes a site's atoms differ, the largest is given. An NQR line leaves out the hyperfine field of that order, which would split it.", "The remaining notes are on the crystal's structure and ground state.", "r²SCAN puts the magnetic metals Cr, Fe and Co too low in energy beside many of their compounds, so one that has been made can seem unstable, most of all where that element is among its competing phases.", "r²SCAN can give a metal moments that are too large, or that the real one lacks, and can choose the wrong order."], "caution": "Some of these results are doubtful; see the notes after them.", "values": {"sites": {"Sc1": {"Vzz_1e21_V_per_m2": 1.84, "asymmetry": 0.65, "isotope": "45Sc", "quadrupole_coupling_size_MHz": 9.79, "highest_NQR_line_MHz": 2.0}, "Sc2": {"Vzz_1e21_V_per_m2": -1.36, "asymmetry": 0.85, "isotope": "45Sc", "quadrupole_coupling_size_MHz": 7.26, "highest_NQR_line_MHz": 1.43}, "Fe": {"Vzz_1e21_V_per_m2": 4.03, "asymmetry": 0.12}, "Ni": {"Vzz_1e21_V_per_m2": 3.44, "asymmetry": 0.37, "isotope": "61Ni", "quadrupole_coupling_size_MHz": 13.5, "highest_NQR_line_MHz": 6.88}, "Ga1": {"Vzz_1e21_V_per_m2": 5.21, "asymmetry": 0.28, "Vzz_axis": "at 41° to its shortest bond (to Ni)", "isotope": "69Ga", "quadrupole_coupling_size_MHz": 21.6, "highest_NQR_line_MHz": 10.9}, "Ga2": {"Vzz_1e21_V_per_m2": 5.07, "asymmetry": 0.44, "Vzz_axis": "along c (towards a neighbouring Ga)", "isotope": "69Ga", "quadrupole_coupling_size_MHz": 21.0, "highest_NQR_line_MHz": 10.8}}}, "structure": {"cell": {"a": 6.418, "b": 4.03, "c": 9.706}, "sites": [["Sc", "2a", 0, 0, 0], ["Sc", "2b", 0.5, 0, 0.1545], ["Fe", "2a", 0, 0, 0.2877], ["Ni", "2b", 0.5, 0, 0.8727], ["Ga", "4c", 0.2039, 0, 0.7139], ["Ga", "4c", 0.3039, 0, 0.4453]], "relaxed_in": "r²SCAN", "starting_structure": "a calculated one from the Open Quantum Materials Database"}, "ground_state": {"method": "r²SCAN", "program": "our DFT code", "energy_above_hull_meV_per_atom": 82, "magnetic_order": "ferromagnetic", "kind_of_order_is_decided_in_this_method": false}, "notes_on_the_results": {"notes": ["By Löwdin's projections, Ga1's p orbital along the axis of Vzz holds 0.77 electrons, and the two across it 0.89 each on average; Ga2's p orbital along the axis of Vzz holds 0.78 electrons, and the two across it 0.89 each on average. These counts move charge from anions to cations, so they compare only between sites with like neighbours, and to about 0.03 electron. In our tests an imbalance of under 0.2 electron followed the gradient poorly.", "At Sc1, Sc2, Fe and Ni, a coarser mesh of k-points may change the gradient by up to a quarter, or by 0.04 × 10²¹ V/m² where it is small.", "Where the asymmetry is near 1, Vzz's sign and axis say little.", "The remaining notes are on the crystal's structure and ground state.", "The magnetic order is undecided, since the lowest states are too close to rank with confidence."]}, "run_times": {"this_property": ["Our DFT code, r²SCAN single point with electric field gradients, 2 runs (8 atoms, spin-polarised): 83 s (1,536 k-points) and 3.6 min (3,240 k-points) on 16 vCPUs.", "Our DFT code, r²SCAN single point (8 atoms, 1,152 k-points, spin-polarised): 1.8 min on 16 vCPUs (AMD EPYC).", "Together these used 1.8 vCPU-hours."]}}